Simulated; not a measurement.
{"formula": "Tl2MoO2F4", "space_group": "Ama2", "property": "band gap", "method": {"name": "HSE06, without phonons or spin–orbit coupling, but for the values that name the coupling", "program": "dft"}, "notes": ["The change that spin–orbit coupling makes to the gap is from HSE06 made self-consistent with it.", "In our tests on five halides of Tl or Pb, HSE06's gap with the coupling was 0.4 to 1.0 eV narrower than the measured one.", "Coordinates of k are in the reciprocal axes of the conventional cell."], "values": {"band_gap_eV": 4.17, "gap_type": "indirect", "valence_top_at": "zone-boundary point k = (0, 0.5, 0.5)", "conduction_bottom_at": "zone-boundary point k = (0, 1, 0)", "least_direct_gap_eV": 4.3, "least_direct_gap_at": "zone-boundary point k = (0.5, 0.5, 0.5)", "band_gap_with_spin_orbit_eV": 4.15, "least_direct_gap_with_spin_orbit_eV": 4.25}, "structure": {"cell": {"a": 6.79, "b": 14.496, "c": 6.152}, "sites": [["Tl", "4b", 0.25, 0.0597, 0], ["Tl", "4b", 0.25, 0.2377, 0.485], ["Mo", "4b", 0.25, 0.3823, 0.9925], ["O", "8c", 0.0538, 0.3773, 0.1686], ["F", "4b", 0.25, 0.0105, 0.4376], ["F", "4b", 0.25, 0.248, 0.9466], ["F", "8c", 0.0615, 0.3742, 0.7281]], "relaxed_in": "r²SCAN", "starting_structure": "a guess, made by putting other elements into another crystal's structure, and relaxing or resizing it with learned potentials"}, "ground_state": {"method": "r²SCAN", "program": "dft", "energy_above_hull_meV_per_atom": 0, "band_gap_eV": 3.37, "band_gap_with_spin_orbit_eV": 3.35, "magnetic_order": "none"}, "notes_on_the_results": {"on_the_method": {"known_error": "In our tests on 35 oxides of early transition metals to which it gave over 4 eV, HSE06's gap was always wider than the measured one, mostly an edge of absorption, by 1.0 eV on average."}}, "run_times": {"this_property": ["HSE06 single point with band energies, 2 runs (18 atoms, 3×3×3 k-mesh): 18 s (bands at 3 k-points) and 19 s (bands at 8 k-points) on 16 vCPUs.", "HSE06+SOC single point with band energies (18 atoms, 3×3×3 k-mesh, bands at 3 k-points): 86 s on 32 vCPUs (AMD EPYC).", "Together these used 56 vCPU-minutes."]}}